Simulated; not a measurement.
{"formula": "Pa2N3Cl", "space_group": "C2/m", "property": "electric field gradients and quadrupole couplings", "method": {"name": "r²SCAN+rVV10", "program": "dft", "known_error": "In our tests on 74 crystals, 83 quadrupole couplings of various elements lay typically 10% from the measured ones, and within 25% four times in five, though small ones can be far off."}, "notes": ["The gradients are for atoms at rest. Vzz is the tensor's principal value of largest size. A coupling is the size of eQVzz/h, for the isotope's tabulated quadrupole moment Q (Stone, IAEA, INDC(NDS)-0833, 2021). A site's number counts its element's sites in the structure's order. The gradients are calculated with harder PAW data than usual, which can change the gradients at elements other than Pa by about a tenth.", "Spin–orbit coupling is left out, which can move the gradients at and beside Pa. In our tests it moved some heavy elements' by next to nothing, and Bi's in Bi₂Se₃ by over half.", "The remaining notes are on the crystal's structure and ground state.", "Few compounds of Pa have been made, so a missing competing phase is likelier than usual.", "The gap in r²SCAN+rVV10 is typically 20 to 30% too narrow, by our tests."], "caution": "Some of these results are doubtful; see the notes after them.", "values": {"sites": {"Pa1": {"Vzz_1e21_V_per_m2": 41.1, "asymmetry": 0.75, "Vzz_axis": "towards a neighbouring N"}, "Pa2": {"Vzz_1e21_V_per_m2": -47.1, "asymmetry": 0.89, "Vzz_axis": "along b"}, "N1": {"Vzz_1e21_V_per_m2": 2.16, "asymmetry": 0.19, "isotope": "14N", "quadrupole_coupling_size_MHz": 1.07, "highest_NQR_line_MHz": 0.851}, "N2": {"Vzz_1e21_V_per_m2": 1.56, "asymmetry": 0.75, "isotope": "14N", "quadrupole_coupling_size_MHz": 0.771, "highest_NQR_line_MHz": 0.722}, "N3": {"Vzz_1e21_V_per_m2": -1.39, "asymmetry": 0.26, "isotope": "14N", "quadrupole_coupling_size_MHz": 0.687, "highest_NQR_line_MHz": 0.56}, "Cl": {"Vzz_1e21_V_per_m2": 2.01, "asymmetry": 0.59, "isotope": "35Cl", "quadrupole_coupling_size_MHz": 3.97, "highest_NQR_line_MHz": 2.1}}}, "structure": {"cell": {"a": 16.311, "b": 3.851, "c": 6.604, "beta": 92.27}, "sites": [["Pa", "4i", 0.159, 0, 0.4258], ["Pa", "4i", 0.3393, 0, 0.114], ["N", "4i", 0.12, 0, 0.7372], ["N", "4i", 0.2014, 0, 0.1042], ["N", "4i", 0.3009, 0, 0.4491], ["Cl", "4i", 0.4542, 0, 0.7671]], "relaxed_in": "r²SCAN+rVV10", "starting_structure": "a guess, made by putting other elements into another crystal's structure, and relaxing or resizing it with learned potentials"}, "ground_state": {"method": "r²SCAN+rVV10", "program": "dft", "energy_above_hull_meV_per_atom": 0, "magnetic_order": "none"}, "notes_on_the_results": {"notes": ["Where the asymmetry is near 1, Vzz's sign and axis say little.", "The remaining notes are on the crystal's structure and ground state.", "The crystal's strongest bonds, judged by their lengths, formed layers before its relaxation, and now form a three-dimensional network."]}, "run_times": {"this_property": ["r²SCAN+rVV10 single point with electric field gradients (12 atoms, 200 k-points, 800 eV cutoff): 39 s on 16 vCPUs (AMD EPYC)."]}}